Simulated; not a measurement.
{"title": "Ge₂H₅* + H* → GeH₂* + GeH₄(g), at neighbouring atoms of two dimers in one row (Si–Ge₂H₅ and Si–H) on otherwise H-covered Si(001)-2×1", "sort": "elimination from an adsorbed fragment", "process": "epitaxy on Si from the vapour, or its doping, pretreatment or contamination", "equation": "Ge₂H₅* + H* → GeH₂* + GeH₄(g)", "surface": "H-covered Si(001)-2×1: rows of dimers, eight to a cell. Each dangling bond bears H, except at the reacting site. The site is neighbouring atoms of two dimers in one row (Si and Si), of which the first bears Ge₂H₅ and the second H. In the equation, * marks a group on the surface.", "series": [{"series": "elimination from an adsorbed fragment, as the reaction changes (crystal: Si; face: (001)-2×1; cover of the other sites: H; site: neighbouring atoms of two dimers in one row)", "what_changes": "the reaction", "here": "Ge₂H₅* + H* → GeH₂* + GeH₄(g), at neighbouring atoms of two dimers in one row (Si–Ge₂H₅ and Si–H)"}, {"series": "elimination from an adsorbed fragment, as the site changes (reaction: Ge₂H₅* + H* → GeH₂* + GeH₄(g); crystal: Si; face: (001)-2×1; cover of the other sites: H)", "what_changes": "the site", "here": "at neighbouring atoms of two dimers in one row (Si–Ge₂H₅ and Si–H)"}, {"series": "elimination from an adsorbed fragment, as the crystal changes (reaction: Ge₂H₅* + H* → GeH₂* + GeH₄(g); face: (001)-2×1; cover of the other sites: H; site: neighbouring atoms of two dimers in one row)", "what_changes": "the crystal", "here": "Si, at neighbouring atoms of two dimers in one row (Si–Ge₂H₅ and Si–H)"}, {"series": "elimination from an adsorbed fragment, as the site's atoms change (reaction: Ge₂H₅* + H* → GeH₂* + GeH₄(g); crystal: Si; face: (001)-2×1; cover of the other sites: H; site: neighbouring atoms of two dimers in one row)", "what_changes": "the site's atoms", "here": "at neighbouring atoms of two dimers in one row (Si–Ge₂H₅ and Si–H)"}], "method": {"slab": "The slab has 7 atomic layers, and was built at the bulk's r²SCAN+rVV10 lattice constants. Its lowest two layers are held, as is the underside's ending of H. The top's reconstruction and cover were chosen, and weren't tested against others. For this record DFT relaxed all but the 64 held atoms of the slab's 166 (Ge₂Si₁₁₂H₅₂), in a periodic cell of 15.37 by 15.37 Å at 90° (2.36 nm²) that is 27.5 Å high. Any DFT that went into making the slab beforehand, as for its lattice constants, was done in our DFT code, another plane-wave PAW code.", "dft": "Plane-wave PAW DFT in VASP 6.6.1, with a cutoff of 500 eV, the single k-point (0.25, 0.25), Gaussian smearing of 0.02 eV and a dipole correction. Each gas is one molecule in a box, at the same cutoff. The PAW datasets are VASP's Ge_d, H_GW and Si, whose projectors are applied in real space on slabs. Structures were converged on r²SCAN+rVV10's own forces, to 0.03 eV/Å unless a doubt says otherwise, by our optimiser, in which a learned potential only chooses the next point, or for some of this step's minima by a preconditioned L-BFGS on DFT's forces alone. Each energy is then a single point from a fresh start, with its total moment held at a whole number. Where a closed shell on a slab had orbitals that polarise easily, or a narrow gap, a start with opposed moments was tried too, and a triplet if that won, if the gap was narrow or, in r²SCAN+rVV10, if one atom had filled and empty levels close together. A molecule with a small gap was tried at other total moments. Other methods began from r²SCAN+rVV10's moments, and on a slab kept an open shell's total. The lowest state is given, and that search can miss a lower one. The values in HSE06-D3(BJ), rev-vdW-DF2 and RPBE are such single points on r²SCAN+rVV10's structures, and not those methods' own minima or saddles. RPBE has no dispersion term, so can put a state that dispersion binds, as it does a large adsorbed molecule, far too high. Short launches in RPBE start each run, seed its spins, and print the charges of r²SCAN+rVV10's orbitals, which they then hold still. Their energies and forces, of which VASP can warn, aren't used.", "search": "Paths were searched with the potential PET-MAD (PET-MAD-S 1.6, learned from r²SCAN without spin), with D3(BJ) added. From 2 choices of reacting atoms it relaxed 96 poses with the bonds half made, tried to climb from 11 of them to saddles, and drove the bonds from 10 other starts, and found 12 paths, repeats included. The choices were of these sorts: the group's GeH₃ leaves with the other site's H; the group's GeH₃ leaves with the other site's H, and its Ge atom bonds to that site. A path, or another reaction altogether, may exist.", "zero_point_terms": "They are harmonic, from the vibrations of 14 atoms at and around the reacting bonds, with all the others held. Each is for r²SCAN+rVV10's own states, and needn't suit a method whose value is between others. DFT's are from central differences of 0.03 Å, which soften the turning of an X–H, so that a free H₂'s or HF's reads up to about 200i cm⁻¹. "}, "known_errors": ["This sort of step hasn't been checked against measurements. Where 17 of our saddles' energies from the gas were set against experiments, mostly for small molecules on silicon and metals, r²SCAN+rVV10 was off by 0.38 eV on average (70% of their mean size), and too low in 16. On the same structures the error was 0.30 eV (55%) in rev-vdW-DF2, 0.28 eV (51%) in RPBE. These checks, and any counts of repeated searches, are from calculations in our DFT code, another code. On our DFT code's structures for 81 cases, VASP's barriers and energies differed from that code's by a mean 0.016 eV in r²SCAN+rVV10 (1.4% of their mean size), by 0.009 eV or less in HSE06-D3(BJ) and RPBE (under 1%), and by 0.031 eV in rev-vdW-DF2 (3%). In the 38 quickest of 64 cases that were repeated whole, r²SCAN+rVV10's values differed by a median 0.013 eV (1%). But three of those searches ended with another path or site, and had values up to fourfold, or 1.5 eV, apart.", "In 94 random steps of this kind, a second search with two to four times the tries found a path more than 0.1 eV lower, or one with no barrier, in 6, where barriers averaged 1.0 eV. Six slower ones hadn't ended, and neither search can find a mechanism that wasn't among its routes.", "In our DFT code, a finer k-mesh moved barriers and reaction energies by under 0.01 eV on average (under 1%), and by 0.17 eV at most.", "Energies are electronic ones, extrapolated to no smearing, with no zero-point, thermal or entropy terms and no spin–orbit coupling. They hold for this slab and coverage, and the slab's size wasn't varied for this case."], "reacting_bonds": {"where_the_product's_search_began": "the group's GeH₃ leaves with the other site's H", "bonds_to_form": ["Ge161–H159"], "bonds_to_break": ["Ge160–Ge161", "Si15–H159"]}, "outcome": "No path for this step was found, so the barrier is unknown. One search ended thus: “The search hadn't ended after 88 DFT calculations.” The product is the lowest that a separate search with the potential found, relaxed by DFT.", "values": [{"quantity": "barrier", "definition": "No path was found.", "eV": null}, {"quantity": "reaction energy", "definition": "The energy of the products apart less that of the surface before the step. It's negative where the step releases energy.", "eV": {"r²SCAN+rVV10": 1.42, "HSE06-D3(BJ)": 1.48, "rev-vdW-DF2": 1.28, "RPBE": 1.03}, "agreement": "The slab's 3 methods with dispersion agree on the sign, and span 0.20 eV, or 14% of r²SCAN+rVV10's value. RPBE, without dispersion, has the same sign as r²SCAN+rVV10.", "zero_point_term_to_add_eV": {"r²SCAN+rVV10": -0.05}}], "notes": ["HSE06-D3(BJ)'s exact exchange is on VASP's coarser grid (PRECFOCK = Fast). "], "states": {"about": "All of these are r²SCAN+rVV10's, unless a key names another method. An atom's number is its place in the cell, and a bonded neighbour is any atom within about 1.3 times the sum of the covalent radii, which at a saddle can be a mere contact. Energies count from the surface before the step, with any arriving gas far away. Stiff vibrations are the harmonic ones above 1300 cm⁻¹, of the atoms around the reacting bonds alone. A slab's gap and edges are those of the whole thin slab at its k-points, surface states and underside included, so they aren't the material's own. Those points omit Γ, so they can overstate even the slab's gap, and serve only to compare states. Where a molecule has no bound empty level, its LUMO is a state of its box. The dipole is the whole cell's, and is positive where its positive end is on top. Bader's charges are left out where their basins were doubtful, and on a slab with covalent bonds between like atoms, where their signs can mislead. Hirshfeld's are on another scale, and are usually several times smaller. ", "in_order": [{"state": "the surface before the step", "is": "a minimum", "energy_eV": 0.0, "lengths_Å": {"Ge161–H159": 4.82, "Ge160–Ge161": 2.4, "Si15–H159": 1.49}, "stiff_vibrations_per_cm": [2088, 2102, 2121, 2142, 2143, 2151, 2157], "bonded_neighbours_Å": {"Si15": "H159 1.49, Si31 2.36, Si27 2.36, Si16 2.41", "H159": "Si15 1.49", "Ge160": "H165 1.53, H166 1.53, Si11 2.39, Ge161 2.40", "Ge161": "H164 1.53, H163 1.53, H162 1.53, Ge160 2.40"}, "hirshfeld_charges_e": {"Si15": 0.07, "H159": -0.07, "Ge160": 0.11, "Ge161": 0.18}, "gap_eV": {"r²SCAN+rVV10": 1.97, "HSE06-D3(BJ)": 2.4}, "band_edges_from_the_vacuum_eV": {"r²SCAN+rVV10": {"highest_filled": -5.37, "lowest_empty": -3.4}, "HSE06-D3(BJ)": {"highest_filled": -5.61, "lowest_empty": -3.21}}, "dipole_e_Å": 0.22}, {"state": "the surface after the step", "is": "a minimum", "stiff_vibrations_per_cm": [2045, 2073, 2152], "bonded_neighbours_Å": {"Si15": "Si27 2.34, Si16 2.41, Si31 2.41, Ge160 2.47", "Ge160": "H166 1.54, H165 1.54, Si11 2.47, Si15 2.47"}, "hirshfeld_charges_e": {"Si15": 0.01, "Ge160": 0.14}, "gap_eV": {"r²SCAN+rVV10": 1.95, "HSE06-D3(BJ)": 2.38}, "band_edges_from_the_vacuum_eV": {"r²SCAN+rVV10": {"highest_filled": -5.34, "lowest_empty": -3.39}, "HSE06-D3(BJ)": {"highest_filled": -5.58, "lowest_empty": -3.2}}, "dipole_e_Å": 0.24, "other_bonds_since_the_reactants": "Si15–Ge160 formed"}, {"state": "the leaving gas", "is": "a molecule of GeH₄", "lengths_Å": {"Ge161–H159": 1.52}, "stiff_vibrations_per_cm": [2156, 2173, 2173, 2173], "bonded_neighbours_Å": {"H159": "Ge161 1.52", "Ge161": "H162 1.52, H159 1.52, H163 1.52, H164 1.52"}, "hirshfeld_charges_e": {"H159": -0.06, "Ge161": 0.25}, "homo_lumo_gap_eV": {"r²SCAN+rVV10": 8.4, "HSE06-D3(BJ)": 8.63}}]}, "structures": {"about": "Positions in Å of the reacting groups and the atoms that hold them, with the vacuum along +z. The slab is periodic in its plane, so two bonded atoms may be printed a cell apart. The minima and saddles are r²SCAN+rVV10's.", "the surface before the step": "Si11 8.38 7.69 14.98; Si15 8.40 11.53 14.98; Si16 10.81 11.53 14.98; Si27 7.80 9.61 13.75; Si31 7.80 13.45 13.76; H159 7.87 11.52 16.37; Ge160 7.39 7.65 17.15; Ge161 9.05 7.59 18.88; H162 8.41 7.50 20.27; H163 9.96 6.37 18.68; H164 9.92 8.85 18.82; H165 6.51 8.89 17.33; H166 6.48 6.43 17.26", "the surface after the step": "Si11 8.40 7.89 14.97; Si15 8.40 11.33 14.97; Si16 10.80 11.48 14.96; Si27 7.87 9.61 13.46; Si31 7.76 13.38 13.88; Ge160 7.66 9.61 16.58; H165 6.12 9.61 16.60; H166 8.16 9.61 18.03"}, "run_times": ["relaxations with the learned potential PET-MAD and D3(BJ) (166 atoms): 30 s on 8 vCPUs (AMD EPYC).", "search for the step's paths with the learned potential PET-MAD and D3(BJ) (166 atoms): 5,045 s on 16 vCPUs (AMD EPYC).", "r²SCAN+rVV10 relaxation in VASP, with the learned potential PET-MAD choosing the steps, 2 runs (161 to 166 atoms): 559 to 1,655 s each on 32 vCPUs (AMD EPYC, Intel Xeon).", "r²SCAN+rVV10 single point in VASP, after a rough start in RPBE, 3 runs (161 to 166 atoms): 878 to 4,355 s each on 32 vCPUs (AMD EPYC).", "r²SCAN+rVV10 search for saddles and their ends in VASP, with the learned potential PET-MAD choosing the steps (166 atoms): 87,016 s on 32 vCPUs (AMD EPYC).", "search for the lowest product with the learned potential PET-MAD and D3(BJ) (166 atoms): 215 s on 16 vCPUs (Intel Xeon).", "r²SCAN+rVV10 relaxation of a molecule in VASP, with the learned potential PET-MAD choosing the steps (5 atoms): 509 s on 8 vCPUs (AMD EPYC).", "r²SCAN+rVV10 single point of a molecule in VASP, after a rough start in RPBE, 2 runs (5 atoms): 78 to 123 s each on 8 vCPUs (AMD EPYC, Intel Xeon).", "r²SCAN+rVV10 relaxation of a molecule in VASP, by a preconditioned L-BFGS (5 atoms): 132 s on 8 vCPUs (Intel Xeon).", "rev-vdW-DF2 single point of a molecule in VASP, after a rough start in RPBE (5 atoms): 47 s on 8 vCPUs (Intel Xeon).", "RPBE single point of a molecule in VASP, after a rough start in RPBE (5 atoms): 17 s on 8 vCPUs (Intel Xeon).", "HSE06-D3(BJ) single point of a molecule in VASP, after a rough start in RPBE (5 atoms): 24 s on 8 vCPUs (Intel Xeon).", "rev-vdW-DF2 single point in VASP, after a rough start in RPBE, 2 runs (161 to 166 atoms): 474 to 1,184 s each on 16 vCPUs (Intel Xeon).", "RPBE single point in VASP, after a rough start in RPBE, 2 runs (161 to 166 atoms): 245 to 395 s each on 16 vCPUs (AMD EPYC, Intel Xeon).", "HSE06-D3(BJ) single point in VASP, after a rough start in RPBE, 2 runs (161 to 166 atoms): 2,057 to 5,359 s each on 32 vCPUs (AMD EPYC).", "r²SCAN+rVV10 force constants by finite differences in VASP, 2 runs (161 to 166 atoms): 9,465 to 11,893 s each on 32 vCPUs (AMD EPYC, Intel Xeon).", "r²SCAN+rVV10 force constants by finite differences in VASP (5 atoms): 746 s on 8 vCPUs (Intel Xeon)."]}